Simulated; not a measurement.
{"formula": "LaY2Pd", "space_group": "Cmcm", "property": "magnetic ordering temperature, exchange couplings and magnons", "method": {"name": "r²SCAN linear response, with a classical Monte Carlo", "program": "The DFT code and UppASD 6.0.2"}, "notes": ["The spins are turned slightly, with all the electrons free to relax, and the energy is mapped on E = −Σ J e·e over pairs of unit vectors, so a positive J favours parallel spins.", "The response is on a k-mesh of 540 points, with 92 empty bands and a smearing of 0.1 eV.", "The model leaves out anisotropy, which can hold a collinear order against a small gain.", "The Curie–Weiss temperature is much rougher than an ordering temperature, and can have the wrong sign where couplings compete.", "A coupling's neighbours are the number of such pairs that an atom of its first site has, on average.", "The remaining notes are on the crystal's structure and ground state.", "r²SCAN can give a metal moments that are too large, or that the real one lacks, and can choose the wrong order."], "caution": "Some of these results are doubtful; see the notes after them.", "structure": {"cell": {"a": 3.8, "b": 12.723, "c": 9.863}, "sites": [["La", "4c", 0, 0.0735, 0.25], ["Y", "8f", 0, 0.3577, 0.0664], ["Pd", "4c", 0, 0.7614, 0.25]], "relaxed_in": "r²SCAN", "starting_structure": "a calculated one from the Alexandria database"}, "values": {"curie_temperature_K": null, "mean_field_temperature_K": 132, "curie_weiss_temperature_K": 130, "model_keeps_the_order": false, "magnon_bandwidth_meV": null, "mean_spins_with_what_they_induce_μB": {"La": 0.43, "Y": 0.37}, "chief_couplings": [{"pair": "Y–Y", "distance_Å": 3.58, "neighbours": 2, "J_meV": 4.86}, {"pair": "Y–Y", "distance_Å": 3.62, "neighbours": 1, "J_meV": 1.02}, {"pair": "Y–Y", "distance_Å": 3.8, "neighbours": 2, "J_meV": 2.77}, {"pair": "Y–Y", "distance_Å": 3.85, "neighbours": 1, "J_meV": 4.91}, {"pair": "La–Y", "distance_Å": 3.76, "neighbours": 4, "J_meV": 3.72}, {"pair": "La–Y", "distance_Å": 3.8, "neighbours": 4, "J_meV": 3.46}, {"pair": "La–La", "distance_Å": 3.8, "neighbours": 2, "J_meV": 4.79}, {"pair": "La–La", "distance_Å": 5.27, "neighbours": 2, "J_meV": -2.17}]}, "ground_state": {"method": "r²SCAN", "program": "dft", "energy_above_hull_meV_per_atom": 34, "magnetic_order": "ferromagnetic", "kind_of_order_is_decided_in_this_method": false}, "notes_on_the_results": {"notes": ["No d or f shell in it has a moment of over 0.25 μB, so the model takes the atoms with the largest moments for its spins. Such moments needn't act as rigid spins, so its temperatures may be far off.", "In this calculation it is a metal.", "All of one atom's couplings add up to: La +32.4, Y +34.8 meV. The model fades them out between 7 and 14 Å, and each sum is of the faded ones, though the chief couplings are given whole.", "Cooled in UppASD, the model ends in a spiral with a period of about 51 Å, 0.08 meV per spin below this order. That gain is 0.4% of the cooled state's energy. In that state the La–Y pairs at 3.80 Å that are parallel in this order have a mean cosine of +0.87, and the La–Y pairs at 7.37 Å that are parallel in this order have a mean cosine of +0.56.", "In a classical Monte Carlo (UppASD) the cooled state orders at 88 K, against 132 K in mean field. Since that state isn't the collinear order that was calculated, only the mean-field figure, which is nearly the same for both, is given as a value. Moments this small change their size as they turn, which the model leaves out, so the temperatures may be wrong by a factor of two or more.", "The remaining notes are on the crystal's structure and ground state.", "Another structure of this formula, one from Alexandria in space group Pnma, lies 22 meV per atom below the crystal."]}, "run_times": {"this_property": ["r²SCAN single point (8 atoms, 80 k-points, spin-polarised, light settings): 37 s on 4 vCPUs (Intel Xeon).", "r²SCAN single point with exchange couplings (8 atoms, 540 k-points, spin-polarised): 59 min on 16 vCPUs (AMD EPYC).", "UppASD, classical Heisenberg Monte Carlo temperature scan with the model's ground state (6 spins and 854 couplings per cell, supercells of some thousands of spins): 2.4 min on 16 vCPUs (AMD EPYC).", "Together these used 16 vCPU-hours."]}}